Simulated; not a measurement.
{"film": "Ir", "face": "Ir(111)", "precursor": "Ir(cod)Cp", "co_reactants": ["H2"], "abbreviations": {"cod": "1,5-cyclooctadiene, C8H12", "CpH": "cyclopentadiene, C5H6", "Cp": "cyclopentadienyl, C5H5"}, "about": "A calculated cycle of thermal atomic layer deposition (ALD), in growth on one face of the film itself, so it says nothing of nucleation on another material. Its values are calculated, and use a measurement only where they say so. The precursor and the process may never have been tried, and volatility wasn't calculated. * marks an adsorbed species, (g) a gas and (s) a solid. Formulas show which atoms are joined, and no multiple bonds.", "caveat": "In rev-vdW-DF2's tests of this slab with Cl, CO and an adatom, a finer k-mesh than the energies' moved an energy of adsorption by up to 0.02 eV (1.0%), a wider cell (where the site was the same) by 0.05 eV (2.3%), and more held layers by 0.06 eV (2.9%), where the percentages are of those energies' mean size.", "series": ["Thermal ALD on Ir(111) with H2, in which the metal's precursor changes", "Thermal ALD on Ir(111) from Ir(cod)Cp, in which the co-reactant changes", "Thermal ALD from Ir(cod)Cp and H2, in which the film or its face changes"], "conditions": "Ir(cod)Cp at 10 Pa for 2 s, then H2 at 100 Pa for 10 s, each followed by 5 s in vacuum.", "method": {"slab": "The slab was cut from the crystal at rev-vdW-DF2's lattice (a = 3.859 Å), and is 11.1 Å thick, with its lowest 67% of atoms held.", "dft": "Plane-wave PAW DFT in our DFT code. Each adsorbed fragment and each step was calculated alone on a slab about 11 to 14 Å wide. Learned potentials proposed poses and paths, and rev-vdW-DF2 gave the structures and the adsorbates' harmonic vibrations. r²SCAN+rVV10, optB88-vdW and RPBE are single points on those. optB88-vdW is close kin to rev-vdW-DF2, so their agreement shows little. RPBE has no dispersion, and can leave a molecule unbound on those structures, which acts as a false barrier to its landing, so its kinetics means little for bulky precursors.", "network": "The steps were listed by rule: the loss of each ligand, the scissions of small fragments, chosen transfers of H and of ligands, and the ways to volatile products. A step outside that list may be faster. A metal complex or silane that any of our cycles doses is taken only in the pose in which it lands, even where a step makes it on the face. Some have a form that is lower by 0.2 to about 2 eV, so such a step can be far too slow. A larger ligand breaks down only by the one or two routes that a rough search with the learned potential PET-MAD found easiest, and takes H in one order. That choice matters: for one Ru precursor, adding other cycles' carbon fragments cut the growth 7 to 600 times, and the precursor's own deposition thousands of times.", "rates": "Harmonic transition-state theory, on the adsorbates' own modes less a saddle's lowest, with those under 50 cm⁻¹ raised to that, and ideal gases with their full entropy. There's no tunnelling, and equivalent paths count once. Diffusion and a molecule's landing in its adsorbed state are assumed to have no barrier. An atom joins or leaves a solid, with no barrier, as a bare adatom. On a flat face a lone one usually lies well above the solid, so the last ligand may leave more easily at a real step or island. A metal atom can also do so with one of the face's O, as at a kink, and in a further run with one halogen. Either can give etching, which may or may not be real. Where DFT's layers of a compound film's own elements, or of Al or Zn, gather into islands, atoms also pass straight between those and the solids, which can speed etching as well as growth, though a step's values are a lone adatom's. Other atoms first have to leave theirs.", "simulation": "Our own mean-field rate equations, with 15 sites a nm² and nothing fitted to measurements, ran from the clean face for up to 100 cycles. Residues can go on building up for thousands, so even a growth that isn't marked as still changing may later fall, or stop. By-products never return, one with a metal, Si or B but no C or H leaves no faster than its vapour pressure in that functional allows (where it isn't also a reactant, and the calculated solids and 100 Pa of O2 can make it up; RPBE's is often many powers of ten above the others', and can give false etching), and the face keeps its structure. In a cycle, residues stay on top and block the face, and a solid that their chemical potentials favour is only noted. The precursor was also run by itself, on the steps that all its cycles on this face share, and once more with its metal's carbides, nitrides, oxides and phosphides free to grow and one atomic layer of the film within reach. Any carbon of its own can also become graphite, with no barrier, in a third such run, and in no other. In those three its own O, and its N except on a nitride, are crowded as its other fragments are. No other solid has a surface of its own, so the model can miss the growth of an oxide that ends a real window. The cycles ended sooner only where they repeated exactly, or were very slow to integrate. Any others are marked as still changing if their deposit varied by over 5% plus 0.005 atoms a nm² in the last 30, unless they swing. A swing's mean can depend on the time steps. Bare foreign adatoms that are under 1e-20 a site name no solid, unless the face also holds islands of them, or bare carbon chains.", "crowding": "A fragment's binding weakens as in DFT's layers of it, or of one with the same two or more atoms other than H, and steeply beyond the densest, which a small cell can make too sharp for a large ligand. Any other, and NH3, is raised by the layer's spreading pressure times its van der Waals footprint, and if it's volatile by at most its binding. Any attraction in DFT's layers is left out, unless single atoms gather into islands. A gas with a calculated vapour pressure counts as volatile above 1e-4 Pa, a sharp switch that can itself start or stop the growth. Only this cycle's own layers lend their curves, so another cycle on this face may crowd the same fragment differently. A molecule that may lie on top of the layer takes almost no room, so one that evaporates slowly can pile up past a layer. A metal complex's saddle is raised as its reactants are, and any other by the mean of its two sides. There are no hydrogen bonds between unlike species, so NH3 and H2O are hindered too much. In 5678 of our rev-vdW-DF2 calculations of a fragment or a saddle in a layer of another, made after this rule was chosen, the mean rise was 0.52 eV, and 0.80 eV by this rule, whose mean error was 0.50 eV (77% of the rises' mean size). 40% of those layers were of O, CO, Cl or F, and 75% on pure metals. A full layer can jam, since a step's products need their whole size in it, which can give a false lack of growth. Growth can be very sensitive to those sizes: making one residue 7% smaller cut one cycle's a hundredfold, and giving fragments that differ only in H their own sizes, in place of one, moved some onsets by over 200 K, in several functionals alike. The model also assumes that H crowds only H, that bare metal atoms crowd only each other, that a co-reactant's own O, N, halogen, Si, B, Al or Zn species crowd only each other (but for O beside a halide or oxide precursor), and that all the rest crowd each other. In DFT's layers those groups do crowd each other. The assumption stands in for a real layer's defects and for reactions on top of it, so the groups' amounts can add up to more than a real face holds. One further run has a single group. Where a layer was calculated in two cells, and its lone fragment binds more strongly in the wider one than in the narrower, that gain is left out, as is any smaller repulsion."}, "checks_against_measurements": ["This model missed our pass mark against published processes (70% of each outcome right, and temperatures within 50 K, better than guessing their median and 75% in order). So did an earlier version, whose cases guided its changes. It ran at its own doses, on flat faces, and is fitted to no case, but wasn't built blind to any. Growth counted, self-limited or not, at any temperature that the paper tried, unless one foreign solid stayed favoured. The figures are rev-vdW-DF2's. Its new cases are too few for a pass. Of 6 processes that grew the metal, it grew it in 3, but all of those are just old cases with one more dose. In 6 that grew an oxide or a nitride, it grew no metal, but nothing else either. For 7 precursors, its temperatures of decomposition were a mean 219 K from the published ones (42% of the absolute temperature; +162 K with its sign), or 120 K (23%; +40 K) if their carbon can become graphite, against 85 K for guessing their median. Many of the published ones are only upper bounds, and one is disputed. On the old cases, which are no test of the changes, it grew the metal in 19 of the 24 that did (RPBE in 4, and rev-vdW-DF2 in 2 if every adsorbate crowds every other), and wrongly in 3 of the 11 that didn't. It was off by 78 K (16%; +58 K) in 18 lowest reported temperatures of growth, against 47 K for guessing, and by 267 K (50%; +255 K) in 8 of decomposition, or 126 K (24%; +37 K) with graphite, against 86 K. Temperatures outside 50 to 650 °C count as those ends, and without graphite 9 of the 15 precursors didn't decompose below 650 °C. Most of the processes that grew the metal burn the ligands of Ru, Rh or Ir, and none confirms the model's growth from a chloride, or of a silicide or an aluminide.", "Against the tabulated enthalpies of 26 whole reactions of 12 precursors (halides, carbonyls and RuO₄), for each molecule of precursor, the mean absolute error was 1.57 eV (47% of the mean size) in rev-vdW-DF2, 1.59 (47%) in r²SCAN+rVV10, 1.94 (57%) in optB88-vdW and 1.76 (52%) in RPBE. Every one was too far uphill in every method, so the methods' spread doesn't show this error. VASP repeated three of them in all but RPBE, and was a further 0.05 to 0.36 eV uphill (2% to 13% of the error). In rev-vdW-DF2, 93 differences between them of over 0.3 eV (5.1 on average) were 15% off, and 95% had the right sign. So rev-vdW-DF2 missed our pass mark (0.5 eV and 15%). For 3 that burn two precursors' ligands, the mean absolute error was 5.53 eV (8.9% of the mean size) in rev-vdW-DF2, 4.46 (7.1%) in r²SCAN+rVV10, 5.67 (9.1%) in optB88-vdW and 4.88 (7.8%) in RPBE. So rev-vdW-DF2 missed our pass mark (the same).", "Against 15 barriers of small molecules on Ru, Rh, Ir and NiAl, derived from measurements (three are those of functionals that match molecular beams, one of them RPBE), the mean absolute error was 0.41 eV (46% of the mean size) in rev-vdW-DF2, 0.50 (55%) in r²SCAN+rVV10, 0.35 (39%) in optB88-vdW and 0.16 (18%) in RPBE. On average rev-vdW-DF2 put the 7 from the gas 0.56 eV (77%) too low, the 5 splittings on the surface 0.29 eV (31%) too low and the 3 recombinations 0.28 eV (22%) too high. In rev-vdW-DF2, 29 differences between them of over 0.2 eV (0.87 on average) were 58% off, and 86% had the right sign. So rev-vdW-DF2 missed our pass mark (0.2 eV and 25%, with differences under 50% off and 85% right in sign). RPBE met it. Trends between faces are barely tested. No measured case had a halogen, a precursor or a large ligand, or was on Mo or a silicide.", "Against 9 binding energies of H, O and small molecules on Ru, Rh and Ir, derived from measurements, the mean absolute error was 0.33 eV (29% of the mean size) in rev-vdW-DF2, 0.49 (43%) in r²SCAN+rVV10, 0.33 (29%) in optB88-vdW and 0.29 (25%) in RPBE. In rev-vdW-DF2, all of them were too strong. RPBE's error is mostly that of NH₃ and two alkanes, which it binds too weakly or not at all. In rev-vdW-DF2, 7 differences between them of over 0.2 eV (0.61 on average) were 25% off, and 100% had the right sign. So rev-vdW-DF2 missed our pass mark (0.2 eV and 25%, with differences under 50% off and 85% right in sign). Trends between faces are barely tested. No measured case had a halogen, a precursor or a large ligand, or was on Mo or a compound."], "this_network": {"fragments": 67, "steps": {"with a saddle": 84, "with no saddle on their lowest proposed path": 1, "with an estimated top": 3}, "layers": 9}, "how_steps_are_given": "Each functional's list is the reaction energy and the barrier (electronic, in eV), and log10 of the rate constant per second at 200, 300 and 400 °C. All are for the bare face, and count from reactants that lie apart, so crowding changes them. A rate is the constant times each reactant's coverage, and a landing's is for one site at its dose's pressure. The bonds and the prefactor are rev-vdW-DF2's, and the prefactor goes with the electronic barrier at 300 °C. The lists of fastest steps rank only scissions, chosen transfers and desorption, and not additions or most other reverse steps, which may be faster.", "cycle": {"simulation": "rev-vdW-DF2's at 375 °C", "outcome": "self-limited growth, with solid C favoured", "its last cycle's balance for each Ir atom, to two figures, without traces but with side reactions, which an endless supply of gas can make huge": "Ir(cod)Cp(g) + 15 H2(g) → Ir(s) + 1.1 C2H4(g) + 11 CH4(g)", "route": "One closed route along that cycle's net flows, for one unit of Ir. Others run beside it, so its net reaction needn't be the balance.", "net": {"reaction": "Ir(cod)Cp(g) + 35/2 H2(g) → Ir(s) + 13 CH4(g)", "electronic energy, and free energy at 200, 300 and 400 °C with each gas at 1 bar, in eV": {"rev-vdW-DF2": [-14.33, -9.67, -9.22, -8.72], "r²SCAN+rVV10": [-16.05, -11.38, -10.94, -10.43], "optB88-vdW": [-14.33, -9.66, -9.21, -8.71], "RPBE": [-16.18, -11.52, -11.07, -10.56]}, "agreement": "The functionals agree on the sign at 300 °C, where they differ by up to 1.86 eV, or 18% of its mean size.", "by_other_methods": {"about": "Enthalpy at 298 K, partly from measurement. The gases and the solid's free atoms are in each method, in Gaussians, with rev-vdW-DF2's vibrations. The atoms condense by their elements' measured enthalpies of sublimation (CRC Handbook, 2000), and a compound forms from its elements in rev-vdW-DF2. It has no spin–orbit coupling, whose lowering of a heavy atom would put deposition further downhill. No rate or simulation uses it. Against the tabulated enthalpies of 12 reductions of gaseous halides and oxides by H₂, the mean absolute error was 0.46 eV (20% of the mean size) in ωB97M-V, 0.55 (23%) in ωB97M(2) and 0.35 (15%) in CCSD(T). So ωB97M-V missed our pass mark (0.5 eV and 15%). On the 26 reactions by which the slabs' methods were checked, the mean absolute error was 0.72 eV (21% of the mean size) in ωB97M-V, 0.85 (25%) in ωB97M(2) and 0.32 (9.4%) in CCSD(T). On the 3 that burn ligands, the mean absolute error was 1.68 eV (2.7% of the mean size) in ωB97M-V, 1.68 (2.7%) in ωB97M(2) and 0.32 (2.1%) in CCSD(T) (on the 1 that gave a value). No scored case had Rh or Ir.", "enthalpy_at_25_°C_eV": {"CCSD(T)": -12.25, "ωB97M-V": -12.94, "ωB97M(2)": -12.07}}}, "doses": [{"dose": "Ir(cod)Cp", "sum": "Ir(cod)Cp(g) → Ir(s) + CCHCHCHC* + 2 CCHCHC* + 5 H2(g)", "steps": [{"step": "Ir(cod)Cp(g) → Ir(cod)(Cp)*", "rev-vdW-DF2": [-1.22, 0.0, 3.6, 3.6, 3.5], "r²SCAN+rVV10": [-1.56, 0.0, 3.6, 3.6, 3.5], "optB88-vdW": [-1.28, 0.0, 3.6, 3.6, 3.5], "RPBE": [0.5, 0.5, -6.6, -5.7, -4.9]}, {"step": "Ir(cod)(Cp)* → Ir(cyclo[CCHCHCHCH])(cod)* + H*", "rev-vdW-DF2": [-2.82, 0.0, 12.9, 12.8, 12.8], "r²SCAN+rVV10": [-3.14, 0.0, 13.0, 12.9, 12.9], "optB88-vdW": [-2.65, 0.01, 12.8, 12.8, 12.8], "RPBE": [-1.84, 0.04, 12.5, 12.5, 12.6], "bonds_at_the_saddle": "C–H 1.34 Å", "log10_prefactor": 12.9}, {"step": "Ir(cyclo[CCHCHCHCH])(cod)* → Ir(cod)* + cyclo[CCHCHCHCH]*", "rev-vdW-DF2": [0.53, 0.65, 6.7, 7.9, 8.7], "r²SCAN+rVV10": [0.52, 0.68, 6.4, 7.7, 8.5], "optB88-vdW": [0.52, 0.54, 7.9, 8.8, 9.5], "RPBE": [0.31, 0.46, 8.7, 9.6, 10.1], "bonds_at_the_saddle": "Ir–C 2.81 Å", "log10_prefactor": 13.6}, {"step": "Ir(cod)* → Ir(cyclo[CCH2CH2CHCHCH2CH2CH])* + H*", "rev-vdW-DF2": [-0.17, 0.68, 6.3, 7.3, 8.0], "r²SCAN+rVV10": [-0.32, 0.57, 7.5, 8.2, 8.8], "optB88-vdW": [-0.05, 0.84, 4.6, 5.8, 6.7], "RPBE": [0.31, 1.16, 1.1, 3.0, 4.3], "bonds_at_the_saddle": "C–H 1.44 Å", "log10_prefactor": 13.2}, {"step": "Ir(cyclo[CCH2CH2CHCHCH2CH2CH])* → Ir* + cyclo[CCH2CH2CHCHCH2CH2CH]*", "note": "Its top is the highest of several saddles.", "rev-vdW-DF2": [1.13, 1.83, -5.1, -1.8, 0.5], "r²SCAN+rVV10": [1.2, 1.95, -6.4, -2.9, -0.4], "optB88-vdW": [1.15, 1.72, -4.0, -0.9, 1.3], "RPBE": [1.54, 1.99, -6.8, -3.2, -0.7], "bonds_at_the_saddle": "Ir–C 2.68 Å", "log10_prefactor": 14.2}, {"step": "cyclo[CCH2CH2CHCHCH2CH2CH]* → cyclo[CCH2CH2CHCCH2CH2CH]* + H*", "rev-vdW-DF2": [-0.47, 0.14, 12.6, 12.7, 12.7], "r²SCAN+rVV10": [-0.57, 0.07, 13.0, 13.1, 13.1], "optB88-vdW": [-0.37, 0.25, 11.4, 11.7, 11.8], "RPBE": [-0.28, 0.3, 10.9, 11.2, 11.5], "bonds_at_the_saddle": "C–H 1.40 Å", "log10_prefactor": 13.9}, {"step": "cyclo[CCH2CH2CHCCH2CH2CH]* → cyclo[CCH2CH2CHCCHCH2CH]* + H*", "rev-vdW-DF2": [-0.38, 0.32, 10.5, 11.0, 11.3], "r²SCAN+rVV10": [-0.43, 0.3, 10.7, 11.1, 11.4], "optB88-vdW": [-0.33, 0.41, 9.6, 10.2, 10.7], "RPBE": [-0.3, 0.4, 9.7, 10.3, 10.7], "bonds_at_the_saddle": "C–H 1.51 Å", "log10_prefactor": 13.8}, {"step": "cyclo[CCH2CH2CHCCHCH2CH]* → cyclo[CCCH2CH2CCHCH2CH]* + H*", "rev-vdW-DF2": [-0.29, 0.32, 10.6, 11.1, 11.4], "r²SCAN+rVV10": [-0.42, 0.21, 11.7, 12.0, 12.2], "optB88-vdW": [-0.24, 0.41, 9.7, 10.3, 10.8], "RPBE": [-0.27, 10.2, 10.8, 11.2], "bonds_at_the_saddle": "C–H 1.46 Å", "log10_prefactor": 13.9}, {"step": "cyclo[CCCH2CH2CCHCH2CH]* → cyclo[CCCH2CH2CCCH2CH]* + H*", "rev-vdW-DF2": [-0.07, 0.69, 6.9, 8.0, 8.8], "r²SCAN+rVV10": [-0.18, 0.62, 7.6, 8.6, 9.3], "optB88-vdW": [-0.02, 0.77, 6.0, 7.3, 8.2], "RPBE": [-0.04, 0.74, 6.3, 7.5, 8.4], "bonds_at_the_saddle": "C–H 1.39 Å", "log10_prefactor": 14.0}, {"step": "cyclo[CCCH2CH2CCCH2CH]* → CCH2CH2CCCH2CHC*", "rev-vdW-DF2": [-0.8, 1.03, 2.8, 4.6, 5.9], "r²SCAN+rVV10": [-0.93, 1.01, 2.9, 4.7, 6.0], "optB88-vdW": [-0.78, 1.07, 2.3, 4.3, 5.6], "RPBE": [-0.93, 1.03, 2.8, 4.6, 5.9], "bonds_at_the_saddle": "C–C 1.93 Å", "log10_prefactor": 13.6}, {"step": "CCH2CH2CCCH2CHC* → CCH2CH2CCCHCHC* + H*", "rev-vdW-DF2": [0.07, 1.09, 3.6, 5.4, 6.6], "r²SCAN+rVV10": [0.11, 1.2, 2.4, 4.3, 5.7], "optB88-vdW": [0.02, 1.11, 3.4, 5.1, 6.4], "RPBE": [0.02, 1.12, 3.2, 5.0, 6.3], "bonds_at_the_saddle": "C–H 1.46 Å", "log10_prefactor": 14.9}, {"step": "CCH2CH2CCCHCHC* → CCH2CH2C* + CCHCHC*", "rev-vdW-DF2": [-0.35, 1.54, -2.4, 0.3, 2.3], "r²SCAN+rVV10": [-0.51, 1.61, -3.2, -0.3, 1.7], "optB88-vdW": [-0.17, 1.6, -3.1, -0.3, 1.8], "RPBE": [-0.23, 1.59, -3.0, -0.1, 1.9], "bonds_at_the_saddle": "C–C 1.94 Å", "log10_prefactor": 13.9}, {"step": "cyclo[CCHCHCHCH]* → CHCHCHCHC*", "rev-vdW-DF2": [-0.77, 0.88, 4.1, 5.6, 6.8], "r²SCAN+rVV10": [-0.87, 0.86, 4.3, 5.9, 7.0], "optB88-vdW": [-0.73, 0.92, 3.6, 5.3, 6.5], "RPBE": [-0.75, 0.9, 3.9, 5.5, 6.7], "bonds_at_the_saddle": "C–C 2.00 Å", "log10_prefactor": 13.4}, {"step": "CHCHCHCHC* → CCHCHCHC* + H*", "rev-vdW-DF2": [-0.17, 0.52, 9.1, 9.9, 10.5], "r²SCAN+rVV10": [-0.21, 0.49, 9.4, 10.2, 10.7], "optB88-vdW": [-0.2, 0.55, 8.8, 9.7, 10.3], "RPBE": [-0.25, 0.49, 9.4, 10.1, 10.7], "bonds_at_the_saddle": "C–H 1.32 Å", "log10_prefactor": 14.4}, {"step": "CCH2CH2C* → CCH2CHC* + H*", "rev-vdW-DF2": [0.28, 0.99, 3.7, 5.4, 6.5], "r²SCAN+rVV10": [0.16, 0.93, 4.4, 5.9, 6.9], "optB88-vdW": [0.35, 1.08, 2.8, 4.6, 5.9], "RPBE": [0.43, 1.15, 2.1, 4.0, 5.3], "bonds_at_the_saddle": "C–H 1.63 Å", "log10_prefactor": 14.1}, {"step": "CCH2CHC* → CCHCHC* + H*", "rev-vdW-DF2": [-0.14, 0.8, 5.8, 7.1, 8.0], "r²SCAN+rVV10": [-0.23, 0.75, 6.4, 7.6, 8.4], "optB88-vdW": [-0.08, 0.9, 4.8, 6.2, 7.3], "RPBE": [-0.02, 0.93, 4.5, 6.0, 7.0], "bonds_at_the_saddle": "C–H 1.47 Å", "log10_prefactor": 14.1}, {"step": "2 H* → H2*", "times": "5", "rev-vdW-DF2": [0.96, 1.01, 4.0, 6.0, 7.3], "r²SCAN+rVV10": [1.18, 1.19, 2.2, 4.4, 6.0], "optB88-vdW": [0.88, 0.95, 4.7, 6.5, 7.8], "RPBE": [0.77, 0.93, 4.9, 6.7, 7.9], "bonds_at_the_saddle": "H–H 0.76 Å", "log10_prefactor": 14.9}, {"step": "H2* → H2(g)", "times": "5", "rev-vdW-DF2": [0.05, 0.05, 11.1, 11.0, 11.0], "r²SCAN+rVV10": [0.06, 0.06, 11.0, 10.9, 10.9], "optB88-vdW": [0.06, 0.06, 11.0, 10.9, 10.9], "RPBE": [-0.02, 0.0, 11.8, 11.6, 11.5], "log10_prefactor": 11.4}, {"step": "Ir* → Ir(s)", "reaction_energy_eV": {"rev-vdW-DF2": -1.83, "r²SCAN+rVV10": -1.93, "optB88-vdW": -1.73, "RPBE": -1.72}}]}, {"dose": "H2", "sum": "CCHCHCHC* + 2 CCHCHC* + 45/2 H2(g) → 13 CH4(g)", "steps": [{"step": "H2(g) → H2*", "times": "45/2", "rev-vdW-DF2": [-0.05, 0.0, 5.8, 5.7, 5.7], "r²SCAN+rVV10": [-0.06, 0.0, 5.8, 5.7, 5.7], "optB88-vdW": [-0.06, 0.0, 5.8, 5.7, 5.7], "RPBE": [0.02, 0.02, 5.8, 5.7, 5.7]}, {"step": "H2* → 2 H*", "times": "45/2", "rev-vdW-DF2": [-0.96, 0.06, 10.7, 10.8, 10.9], "r²SCAN+rVV10": [-1.18, 0.0, 11.3, 11.3, 11.3], "optB88-vdW": [-0.88, 0.07, 10.6, 10.7, 10.8], "RPBE": [-0.77, 0.16, 9.6, 9.9, 10.1], "bonds_at_the_saddle": "H–H 0.76 Å", "log10_prefactor": 11.3}, {"step": "CCHCHCHC* + H* → CHCHCHCHC*", "rev-vdW-DF2": [0.17, 0.69, 4.9, 6.2, 7.1], "r²SCAN+rVV10": [0.21, 0.7, 4.9, 6.1, 7.0], "optB88-vdW": [0.2, 0.75, 4.3, 5.7, 6.7], "RPBE": [0.25, 0.75, 4.3, 5.7, 6.7], "bonds_at_the_saddle": "C–H 1.32 Å", "log10_prefactor": 12.3}, {"step": "CHCHCHCHC* → CHCHCHC* + CH*", "rev-vdW-DF2": [-0.05, 1.13, 2.0, 4.0, 5.5], "r²SCAN+rVV10": [-0.13, 1.17, 1.5, 3.6, 5.1], "optB88-vdW": [0.01, 1.12, 2.1, 4.1, 5.5], "RPBE": [-0.06, 1.06, 2.8, 4.7, 6.0], "bonds_at_the_saddle": "C–C 1.88 Å", "log10_prefactor": 14.0}, {"step": "CCHCHC* + H* → CHCHCHC*", "times": "2", "rev-vdW-DF2": [0.28, 0.6, 6.7, 7.8, 8.5], "r²SCAN+rVV10": [0.63, 6.4, 7.5, 8.3], "optB88-vdW": [0.21, 0.64, 6.3, 7.4, 8.2], "RPBE": [0.22, 0.61, 6.5, 7.7, 8.4], "bonds_at_the_saddle": "C–H 1.46 Å", "log10_prefactor": 13.0}, {"step": "CHCHCHC* → CHCHC* + CH*", "times": "3", "rev-vdW-DF2": [-0.22, 0.89, 4.4, 6.0, 7.1], "r²SCAN+rVV10": [-0.3, 0.92, 4.0, 5.7, 6.8], "optB88-vdW": [-0.18, 0.94, 3.8, 5.5, 6.7], "RPBE": [-0.19, 0.93, 3.9, 5.6, 6.7], "bonds_at_the_saddle": "C–C 1.95 Å", "log10_prefactor": 13.7}, {"step": "CHCHC* → CHC* + CH*", "times": "3", "rev-vdW-DF2": [0.0, 1.27, 0.6, 2.9, 4.5], "r²SCAN+rVV10": [-0.08, 1.32, 0.2, 2.5, 4.1], "optB88-vdW": [0.05, 1.3, 0.4, 2.7, 4.3], "RPBE": [0.01, 1.29, 0.5, 2.8, 4.4], "bonds_at_the_saddle": "C–C 2.00 Å", "log10_prefactor": 14.1}, {"step": "CHC* + H* → C2H2*", "times": "3", "rev-vdW-DF2": [-0.56, 0.78, 5.0, 6.4, 7.4], "r²SCAN+rVV10": [-0.46, 0.82, 4.5, 6.0, 7.1], "optB88-vdW": [-0.61, 0.83, 4.4, 5.9, 7.0], "RPBE": [-0.61, 0.81, 4.7, 6.1, 7.1], "bonds_at_the_saddle": "C–H 1.48 Å", "log10_prefactor": 13.2}, {"step": "C2H2* → 2 CH*", "times": "3", "rev-vdW-DF2": [-0.63, 0.63, 6.7, 7.7, 8.5], "r²SCAN+rVV10": [-0.71, 0.61, 6.9, 7.9, 8.7], "optB88-vdW": [-0.56, 0.67, 6.2, 7.4, 8.2], "RPBE": [-0.58, 0.66, 6.4, 7.5, 8.3], "bonds_at_the_saddle": "C–C 2.33 Å", "log10_prefactor": 13.3}, {"step": "CH* + H* → CH2*", "times": "13", "rev-vdW-DF2": [0.74, 0.82, 3.5, 5.1, 6.3], "r²SCAN+rVV10": [0.85, 0.91, 2.5, 4.3, 5.6], "optB88-vdW": [0.67, 0.78, 3.9, 5.5, 6.5], "RPBE": [0.67, 0.77, 4.0, 5.5, 6.6], "bonds_at_the_saddle": "C–H 1.13 Å", "log10_prefactor": 12.3}, {"step": "CH2* + H* → CH3*", "times": "13", "rev-vdW-DF2": [0.09, 0.4, 8.4, 9.2, 9.7], "r²SCAN+rVV10": [0.17, 0.41, 8.4, 9.1, 9.7], "optB88-vdW": [0.0, 0.43, 8.1, 8.9, 9.5], "RPBE": [-0.06, 0.39, 8.6, 9.3, 9.8], "bonds_at_the_saddle": "C–H 1.51 Å", "log10_prefactor": 12.7}, {"step": "CH3* + H* → CH4*", "times": "13", "rev-vdW-DF2": [0.13, 0.71, 5.5, 6.8, 7.7], "r²SCAN+rVV10": [0.25, 0.75, 5.1, 6.5, 7.4], "optB88-vdW": [0.08, 0.77, 4.9, 6.3, 7.3], "RPBE": [-0.22, 0.69, 5.7, 7.0, 7.9], "bonds_at_the_saddle": "C–H 1.51 Å", "log10_prefactor": 13.0}, {"step": "CH4* → CH4(g)", "times": "13", "rev-vdW-DF2": [0.14, 0.14, 11.4, 11.5, 11.5], "r²SCAN+rVV10": [0.19, 0.19, 10.9, 11.0, 11.1], "optB88-vdW": [0.18, 0.18, 11.0, 11.1, 11.2], "RPBE": [-0.09, 0.0, 13.0, 13.1, 13.1], "log10_prefactor": 12.7}]}]}, "competing_reactions": {"fastest_steps_of_each_reactant_and_ligand": {"Ir(cod)(Cp)*": [{"step": "Ir(cod)(Cp)* → Ir(cyclo[CCHCHCHCH])(cod)* + H*", "values": "as above"}, {"step": "Ir(cod)(Cp)* → Ir(cyclo[CCH2CH2CHCHCH2CH2CH])(Cp)* + H*", "rev-vdW-DF2": [-2.67, 9.7, 10.1, 10.4], "r²SCAN+rVV10": [-3.0, 0.2, 11.5, 11.6, 11.6], "optB88-vdW": [-2.5, 0.62, 7.0, 7.9, 8.5], "RPBE": [-1.42, 1.46, -2.0, 0.5, 2.2], "bonds_at_the_saddle": "C–H 1.35 Å", "log10_prefactor": 13.3}, {"step": "Ir(cod)(Cp)* → Ir(cod)Cp(g)", "rev-vdW-DF2": [1.22, 1.22, 4.9, 7.2, 8.8], "r²SCAN+rVV10": [1.56, 1.56, 1.3, 4.2, 6.2], "optB88-vdW": [1.28, 1.28, 4.2, 6.6, 8.3], "RPBE": [-0.5, 0.0, 13.0, 13.1, 13.1], "log10_prefactor": 17.9}], "H2*": [{"step": "H2* → H2(g)", "values": "as above"}, {"step": "H2* → 2 H*", "values": "as above"}], "cod*": [{"step": "cod* → cyclo[CCH2CH2CHCHCH2CH2CH]* + H*", "rev-vdW-DF2": [-0.43, 0.13, 12.6, 12.6, 12.6], "r²SCAN+rVV10": [-0.46, 0.09, 13.0, 12.9, 12.9], "optB88-vdW": [-0.35, 0.25, 11.3, 11.5, 11.7], "RPBE": [-0.35, 0.22, 11.5, 11.8, 11.9], "bonds_at_the_saddle": "C–H 1.46 Å", "log10_prefactor": 13.7}, {"step": "cod* → cod(g)", "rev-vdW-DF2": [2.07, 2.07, -2.9, 0.9, 3.6], "r²SCAN+rVV10": [2.54, 2.54, -7.9, -3.2, 0.1], "optB88-vdW": [1.95, 1.95, -1.6, 2.0, 4.5], "RPBE": [-0.05, 0.0, 13.0, 13.1, 13.1], "log10_prefactor": 19.2}], "(Cp)*": [{"step": "(Cp)* → cyclo[CCHCHCHCH]* + H*", "rev-vdW-DF2": [0.6, 1.15, 2.8, 4.7, 6.0], "r²SCAN+rVV10": [0.56, 1.15, 2.8, 4.7, 6.0], "optB88-vdW": [0.66, 1.21, 2.1, 4.1, 5.6], "RPBE": [0.68, 1.21, 2.2, 4.2, 5.6], "bonds_at_the_saddle": "C–H 1.57 Å", "log10_prefactor": 14.8}, {"step": "(Cp)* → CHCHCHCHCH*", "rev-vdW-DF2": [0.11, 1.13, 1.6, 3.7, 5.1], "r²SCAN+rVV10": [0.09, 1.17, 1.3, 3.4, 4.8], "optB88-vdW": [0.15, 1.19, 1.0, 3.2, 4.7], "RPBE": [0.19, 1.21, 0.9, 3.0, 4.5], "bonds_at_the_saddle": "C–C 2.02 Å", "log10_prefactor": 13.6}]}, "the_precursor_alone": {"about": "One dose and purge of the precursor on the clean face at 400 °C, in rev-vdW-DF2's simulation.", "gases_given_off_less_taken_up_per_nm2": {"H2(g)": 7.1, "Ir(cod)Cp(g)": -1.4}, "left_on_each_nm2": {"CCHCHC*": 2.6, "CCHCHCHC*": 1.4, "CCH2CH2CCCHCHC*": 0.14}, "one_of_its_routes": "Ir(cod)Cp(g) → Ir(s) + CCHCHCHC* + 2 CCHCHC* + 5 H2(g)", "steps": [{"step": "Ir(cod)Cp(g) → Ir(cod)(Cp)*", "values": "as above"}, {"step": "Ir(cod)(Cp)* → Ir(cyclo[CCHCHCHCH])(cod)* + H*", "values": "as above"}, {"step": "Ir(cyclo[CCHCHCHCH])(cod)* → Ir(cod)* + cyclo[CCHCHCHCH]*", "values": "as above"}, {"step": "Ir(cod)* → Ir(cyclo[CCH2CH2CHCHCH2CH2CH])* + H*", "values": "as above"}, {"step": "Ir(cyclo[CCH2CH2CHCHCH2CH2CH])* → Ir* + cyclo[CCH2CH2CHCHCH2CH2CH]*", "values": "as above"}, {"step": "cyclo[CCH2CH2CHCHCH2CH2CH]* → cyclo[CCH2CH2CHCCH2CH2CH]* + H*", "values": "as above"}, {"step": "cyclo[CCH2CH2CHCCH2CH2CH]* → cyclo[CCH2CH2CHCCHCH2CH]* + H*", "values": "as above"}, {"step": "cyclo[CCH2CH2CHCCHCH2CH]* → cyclo[CCCH2CH2CCHCH2CH]* + H*", "values": "as above"}, {"step": "cyclo[CCCH2CH2CCHCH2CH]* → cyclo[CCCH2CH2CCCH2CH]* + H*", "values": "as above"}, {"step": "cyclo[CCCH2CH2CCCH2CH]* → CCH2CH2CCCH2CHC*", "values": "as above"}, {"step": "CCH2CH2CCCH2CHC* → CCH2CH2CCCHCHC* + H*", "values": "as above"}, {"step": "CCH2CH2CCCHCHC* → CCH2CH2C* + CCHCHC*", "values": "as above"}, {"step": "cyclo[CCHCHCHCH]* → CHCHCHCHC*", "values": "as above"}, {"step": "CHCHCHCHC* → CCHCHCHC* + H*", "values": "as above"}, {"step": "CCH2CH2C* → CCH2CHC* + H*", "values": "as above"}, {"step": "CCH2CHC* → CCHCHC* + H*", "values": "as above"}, {"step": "2 H* → H2*", "times": "5", "values": "as above"}, {"step": "H2* → H2(g)", "times": "5", "values": "as above"}, {"step": "Ir* → Ir(s)", "values": "as above"}]}, "by_thermodynamics": {"about": "Each reactant's most favourable overall reaction by itself or with the film, whatever its rate, among the calculated solids and this network's gases, by rev-vdW-DF2's free energy at 300 °C.", "Ir(cod)Cp": {"reaction": "Ir(cod)Cp(g) → Ir(s) + 35/4 C(s) + 17/4 CH4(g)", "electronic energy, and free energy at 200, 300 and 400 °C with each gas at 1 bar, in eV": {"rev-vdW-DF2": [-5.72, -8.02, -8.45, -8.87], "r²SCAN+rVV10": [-5.9, -8.21, -8.64, -9.05], "optB88-vdW": [-5.9, -8.2, -8.63, -9.05], "RPBE": [-4.98, -7.28, -7.71, -8.12]}, "agreement": "The functionals agree on the sign at 300 °C, where they differ by up to 0.93 eV, or 11% of its mean size."}, "H2": "none"}, "decomposition_in_the_gas": {"method": "Single points in Gaussian bases in our DFT code, on PBE0-D3(BJ) structures, for the single steps that a search with the learned potential OrbMol-v2 found likeliest. Saddles have transition-state theory's rates, and bonds that break without one a ceiling, from rejoining at every collision. The rates are for 10 Pa of the vapour in 100 Pa of N2, and are forward ones alone, so less is lost where the products rejoin. Surfaces, chains and routes of several steps aren't counted, and can be far faster. Against 5 measured rates of silanes' and aluminium alkyls' eliminations at high pressure, the rates were off by a mean factor of 18.1 in ωB97M-V, 19.8 in PBE0-D3(BJ) and 86.0 in r²SCAN-D4. As free-energy barriers, in ωB97M-V, 8 differences between them of over 0.2 eV (0.68 on average) were 29% off, and 100% had the right sign. So ωB97M-V missed our pass mark (tenfold, with differences under 50% off and 85% right in sign). No transition metal's rate was checked, nor the slowing at low pressure. These rates aren't in the simulation.", "Ir(cod)Cp": {"fastest_at_400_°C": "Ir(cod)Cp → Ir(cyclo[CH2CH2CHCHCH2CHCHCH])Cp + H", "doubts": ["A cyclic diene can pass its hydrogens to the metal and on to another ligand, or lose them as H2, in several steps, which the total lacks."], "log10 of a ceiling on the calculated channels' forward rate per second at 200, 300 and 400 °C": {"ωB97M-V": [-25.0, -17.6, -12.3], "PBE0-D3(BJ)": [-23.2, -16.1, -11.0], "r²SCAN-D4": [-22.3, -15.3, -10.4], "ωB97M(2)": [-25.1, -17.7, -12.4]}}, "H2": {"fastest_at_400_°C": "H2 → 2 H", "log10 of a ceiling on the calculated channels' forward rate per second at 200, 300 and 400 °C": {"ωB97M-V": [-39.8, -31.6, -25.8], "PBE0-D3(BJ)": [-38.0, -30.1, -24.5], "r²SCAN-D4": [-39.4, -31.3, -25.6], "ωB97M(2)": [-39.8, -31.6, -25.8], "CCSD(T)": [-40.2, -31.9, -26.1]}}}}, "simulated_growth": {"about": "Simulated every 25 °C. Growth is the metal's atoms a nm² in the last cycle, and counts from 0.15. It's unlimited, as in chemical vapour deposition, if it's over 30 or if a dose of the precursor by itself still deposits over a quarter as much after 200 to 1,900 s of it, on the shared steps, which lack any traps or routes that this cycle's add. That deposit may then still be changing, by tenfold or more. What one reactant deposits otherwise is named at about that share, and etching is a net loss of the metal. Such rates assume an endless supply of gas. Self-limited growth needn't be saturated, since the cycle may clear the residues that stop a reactant by itself. A window is where growth is self-limited, the metal's share of the deposit is within 9 at.% of the film's, the precursor doesn't go on depositing with its residues, and no foreign solid is named. One is named only if it's favoured at the end of every dose (in unlimited growth, of the precursor's), among the elements and the incomplete set of compounds, nearly all binary, that were calculated. The face also has to hold over one atom a nm² of each of its foreign elements, even if only in whole ligands, so a solid may be favoured within a window too. Of several, the one that gains most for each of its atoms is named, though another may be more stable. Where the cycles swing, and no solid passes that test in all of them, one that passes it in over half of them is named. All four functionals put every checked deposition from a halide, a carbonyl or RuO4 too far uphill, by about half of its enthalpy's mean size, so a lack of growth, or etching, may be false even where they agree.", "doubt": "The precursor's carbon has no sink in the model's main runs, so any that stays shuts the face, and limits the growth by assumption. A lack of deposition by the precursor alone, or a window's upper end, is therefore no sign that it's stable. In the other limit, if its carbon can also become graphite with no barrier, which may be too easy, the precursor alone first goes on depositing at 450 °C in rev-vdW-DF2. Only bare C atoms and chains become graphite, so any other fragments can jam the face, and delay that by over 100 K.", "rev-vdW-DF2": {"outcomes": {"50 to 150 °C": "no growth of Ir", "175 °C": "no growth of Ir, with solid C favoured", "200 to 225 °C": "no growth of Ir", "250 to 325 °C": "no growth of Ir, with solid C favoured", "350 to 650 °C": "self-limited growth, with solid C favoured"}, "°C": [100, 150, 200, 250, 300, 350, 400], "Ir in a cycle": [0, 0, 0, 0.015, 0.077, 0.24, 0.87], "Ir from the precursor alone, with no sink for its carbon": [0, 0, 0, 0.0053, 0.0059, 0, 0], "Ir from the precursor alone, if its residues can form solids, and its carbon graphite, with no barrier": [0, 0, 0, 0.0053, 0.0059, 0, 0], "C left in broken ligands by its first dose": [8.3, 8.4, 8.6, 11, 17, 19, 19], "at_325_°C_where_the_cycles_give_no_growth": {"left_on_each_nm2": {"CCHCHC*": 3.7, "C*": 0.42}, "most_limiting_step": "CH3* + H* → CH4*, in the dose and purge of H2. Its barrier on the bare face is 0.71 eV. Made ten times faster both ways, it raises the growth a few cycles later from 0.14 to 0.98, the most of 26 tried that pile up no residue. Over the last 20 of 200 more cycles the mean growth is 0.97 with that haste, and 0.14 without."}}, "r²SCAN+rVV10": {"outcomes": {"50 to 300 °C": "no growth of Ir", "325 to 650 °C": "self-limited growth"}, "°C": [100, 150, 200, 250, 300, 350, 400], "Ir in a cycle": [0, 0, 0, 0, 0.087, 0.8, 1.3], "Ir from the precursor alone, with no sink for its carbon": [0, 0, 0, 0, 0.0072, 0, 0], "Ir from the precursor alone, if its residues can form solids, and its carbon graphite, with no barrier": [0, 0, 0, 0, 0.0072, 0, 0], "where_the_layer_swings_from_cycle_to_cycle_so_that_the_last_ones'_mean_is_given": "375 °C", "C left in broken ligands by its first dose": [8.4, 8.5, 8.6, 11, 19, 20, 20], "at_300_°C_where_the_cycles_give_no_growth": {"left_on_each_nm2": {"Ir(cyclo[CCH2CH2CHCHCH2CH2CH])*": 2.1, "C*": 0.17, "CCHCHC*": 0.17}, "most_limiting_step": "Ir(cyclo[CCH2CH2CHCHCH2CH2CH])* → Ir* + cyclo[CCH2CH2CHCHCH2CH2CH]*, in the dose and purge of H2. Its barrier on the bare face is 1.95 eV. Made ten times faster both ways, it raises the growth a few cycles later from 0.087 to 0.36, the most of 28 tried that pile up no residue. Over the last 20 of 200 more cycles the mean growth is 0.36 with that haste, and 0.087 without. It makes a bare adatom, which real growth may not need."}}, "optB88-vdW": {"outcomes": {"50 to 125 °C": "no growth of Ir", "150 to 275 °C": "no growth of Ir, with solid C favoured", "300 to 625 °C": "self-limited growth, with solid C favoured", "650 °C": "self-limited growth"}, "°C": [100, 150, 200, 250, 300, 350, 400], "Ir in a cycle": [0, 0, 0, 0.036, 0.32, 0.96, 1.3], "Ir from the precursor alone, with no sink for its carbon": [0, 0, 0, 0.013, 0, 0, 0], "Ir from the precursor alone, if its residues can form solids, and its carbon graphite, with no barrier": [0, 0, 0, 0.013, 0, 0, 0], "C left in broken ligands by its first dose": [8.3, 8.3, 8.4, 9.4, 16, 19, 21], "at_275_°C_where_the_cycles_give_no_growth": {"left_on_each_nm2": {"CCHCHC*": 2.8, "CCH2CH2CCCHCHC*": 0.46, "Ir(cyclo[CCH2CH2CHCHCH2CH2CH])*": 0.18, "C*": 0.17}, "most_limiting_step": "CCH2CH2C* → 2 CH2C*, in the dose and purge of H2. Its barrier on the bare face is 1.48 eV. Made ten times faster both ways, it raises the growth a few cycles later from 0.11 to 0.29, the most of 29 tried that pile up no residue. Over the last 20 of 200 more cycles the mean growth is 0.28 with that haste, and 0.11 without."}}, "RPBE": {"outcomes": {"50 to 650 °C": "no growth of Ir"}, "°C": [100, 150, 200, 250, 300, 350, 400], "Ir in a cycle": [0, 0, 0, 0, 0, 0, 0], "Ir from the precursor alone, with no sink for its carbon": [0, 0, 0, 0, 0, 0, 0], "Ir from the precursor alone, if its residues can form solids, and its carbon graphite, with no barrier": [0, 0, 0, 0, 0, 0, 0], "C left in broken ligands by its first dose": [0, 0, 0, 0, 0, 0, 0], "at_400_°C_where_the_cycles_give_no_growth": {"left_on_each_nm2": {}, "most_limiting_step": "Ir(cod)(Cp)* → Ir(cyclo[CCHCHCHCH])(cod)* + H*, in the dose and purge of Ir(cod)Cp. Its barrier on the bare face is 0.04 eV. Made ten times faster both ways, it raises the growth a few cycles later from 7e-05 to 0.00024, the most of 28 tried that pile up no residue. Over the last 20 of 200 more cycles the mean growth is 0.00023 with that haste, and 7e-05 without."}}, "rev-vdW-DF2, if every adsorbate crowds every other": {"50 to 75 °C": "no growth of Ir", "100 to 375 °C": "no growth of Ir, with solid C favoured", "400 to 650 °C": "self-limited growth, with solid C favoured"}}, "one_simulated_cycle": {"about": "Cycle 25 of rev-vdW-DF2's simulation at 375 °C, on each nm². Only the largest amounts are given.", "doses": [{"dose": "Ir(cod)Cp", "gases_given_off_less_taken_up": {"H2(g)": 1.6, "Ir(cod)Cp(g)": -0.4}, "left_after_its_purge": {"CCHCHC*": 3.8, "CCHCHCHC*": 0.42, "CCH2CH2CCCHCHC*": 0.1}}, {"dose": "H2", "gases_given_off_less_taken_up": {"H2(g)": -7.7, "CH4(g)": 4.3, "C2H4(g)": 0.42}, "left_after_its_purge": {"CCHCHC*": 2.9, "C*": 1.3}}]}, "simulated_window_up_to_400_°C": {"rev-vdW-DF2": "none", "r²SCAN+rVV10": "325 to 400 °C", "optB88-vdW": "none", "RPBE": "none", "agreement": "The functionals disagree on whether there is one.", "rev-vdW-DF2, if every adsorbate crowds every other": "none", "what the precursor's own deposition leaves of each window if its carbon can also become graphite with no barrier": {"r²SCAN+rVV10": "325 to 400 °C"}, "self-limited growth, without the window's other conditions": {"rev-vdW-DF2": "350 to 400 °C", "r²SCAN+rVV10": "325 to 400 °C", "optB88-vdW": "300 to 400 °C", "RPBE": "none"}}}